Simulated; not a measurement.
{"step": "Si2H6* + Cl* → SiH3SiH2* + HCl*", "face": "δ-Ni₂Si(100)", "about": "Part of a network of reactions for the thermal atomic layer deposition of Ni2Si on itself. The slab was cut from the crystal at rev-vdW-DF2's lattice (a = 5.016, b = 3.715, c = 7.040 Å), and is 6.9 Å thick, with its lowest 44% of atoms held and Ni outermost. In rev-vdW-DF2 it had the lowest surface energy, by only 1 to 3%, of 57 endings of 9 low-index faces that aren't polar, each in its smallest cell, at chemical potentials midway between those of the film's equilibria with its two neighbouring solids. In rev-vdW-DF2's tests of this slab with Cl, CO and an adatom, a finer k-mesh than the energies' moved an energy of adsorption by up to 0.007 eV (0.5%), a wider cell (where the site was the same) by 0.009 eV (0.7%), and more held layers by 0.07 eV (5.0%), where the percentages are of those energies' mean size. The film is taken to be this form of the crystal, though it may grow in another, or be amorphous.", "method": "Plane-wave PAW DFT in our DFT code. rev-vdW-DF2 made the structures and vibrations, from starts that learned potentials proposed, and r²SCAN+rVV10, optB88-vdW and RPBE are single points on those structures. optB88-vdW is close kin to rev-vdW-DF2, so their agreement shows little, and RPBE has no dispersion, so it binds large fragments too weakly. A star marks what is adsorbed. Each fragment is alone in its cell on a clean face, where a film that grows is crowded and rough. Energies are electronic, with no zero-point energy unless they say so. The slab is Ni48Si24, with its lowest 32 atoms held, in a cell of 1.05 nm² by 22.5 Å, with a dipole correction. Its k-mesh is 2×2 shifted for structures and 3×3 for energies, which are extrapolated from a Gaussian smearing of 0.2 eV. Each energy had a search for lower electronic states. rev-vdW-DF2's also tested for a magnet, and the other methods have spin only where it found one. Wavenumbers are with the slab held still, so by the reduced mass the stretch of a bond to one of its atoms is too low, by up to about half where that atom is much the lighter. Reactants and products are each at their lowest found, and apart, from runs that aren't among those timed here. For a metal complex that any cycle doses, a whole silane, H2, O2, O3 and N2O, that is only among the forms in which it lands from the gas. Atoms count as bonded within 1.22 times the sum of their covalent radii plus 0.1 Å, and hollows of different stacking aren't told apart.", "search": "The learned potential PET-MAD began 18 scans and 40 guesses with the bonds half made, and refined the lowest, which it also tried at 24 other places. Another learned potential climbed from 32 copies of the lowest tops. DFT tried 3 of the lowest paths, and a lower one may exist. Moves between sites and conformers are taken to be faster than the step. One calculator jumped between all these structures, which is the likely cause of any warning on its trajectory's energy.", "known_errors": ["Against 15 barriers of small molecules on Ru, Rh, Ir and NiAl, derived from measurements (three are those of functionals that match molecular beams, one of them RPBE), the mean absolute error was 0.41 eV (46% of the mean size) in rev-vdW-DF2, 0.50 (55%) in r²SCAN+rVV10, 0.35 (39%) in optB88-vdW and 0.16 (18%) in RPBE. On average rev-vdW-DF2 put the 7 from the gas 0.56 eV (77%) too low, the 5 splittings on the surface 0.29 eV (31%) too low and the 3 recombinations 0.28 eV (22%) too high. In rev-vdW-DF2, 29 differences between them of over 0.2 eV (0.87 on average) were 58% off, and 86% had the right sign. So rev-vdW-DF2 missed our pass mark (0.2 eV and 25%, with differences under 50% off and 85% right in sign). RPBE met it. Trends between faces are barely tested. No measured case had a halogen, a precursor or a large ligand, or was on Mo or a silicide.", "A random 162 steps were searched again on PET-MAD alone, about three times as hard and from another seed. In rev-vdW-DF2 its top was over 0.1 eV lower (about 14% of a typical barrier) in 24, and that much higher in 11. Only 10 of the lower ones were converged saddles that lead to the products, and those were at most 0.5 eV lower.", "As a test of the program alone, VASP made r²SCAN+rVV10 single points on the same structures for 1099 steps of smaller fragments without spin. Its barriers differed from our DFT code's by a mean 0.004 eV (0.6% of their mean size), and by at most 0.03."], "outcome": "The top is a saddle that was converged on DFT's forces, with a negative curvature along its mode. DFT relaxations from its two sides gave the structures before and after it. Those could stop at 0.05 eV/Å, so either may be a shelf and no true minimum.", "top_above_the_reactants_eV": {"rev-vdW-DF2": 1.28, "r²SCAN+rVV10": 1.45, "optB88-vdW": 1.29, "RPBE": 1.32, "range": "0.17 eV, 13% of their mean size (0.17 eV without RPBE)"}, "reaction_energy_eV": {"rev-vdW-DF2": 0.94, "r²SCAN+rVV10": 1.02, "optB88-vdW": 0.94, "RPBE": 0.85, "range": "0.17 eV, 18% of their mean size (0.08 eV without RPBE)", "signs": "agree"}, "rates": {"about": "By transition-state theory, at kT/h over the highest in free energy of the top and the two sides, with no tunnelling, diffusion or count of equivalent paths. Where two fragments meet, a constant is per site, and is to be multiplied by both coverages. The adsorbate's atoms vibrate harmonically on a rigid slab, with imaginary modes and those under 50 cm⁻¹ raised to that, which understates the entropy of what is loosely bound.", "°C": [200, 300, 400], "forward": {"rev-vdW-DF2_zero_point_change_to_the_top_eV": -0.09, "rev-vdW-DF2_prefactor_over_the_top_at_300_°C_per_s": "1.0e+13", "log10_rate_constant_per_s": {"rev-vdW-DF2": [0.4, 2.6, 4.2], "r²SCAN+rVV10": [-1.5, 1.1, 2.9], "optB88-vdW": [0.2, 2.5, 4.1], "RPBE": [-0.1, 2.2, 3.9], "range": [1.9, 1.5, 1.3], "range_without_RPBE": [1.9, 1.5, 1.3]}}, "backward": {"rev-vdW-DF2_zero_point_change_to_the_top_eV": -0.14, "rev-vdW-DF2_prefactor_over_the_top_at_300_°C_per_s": "2.7e+11", "log10_rate_constant_per_s": {"rev-vdW-DF2": [9.3, 9.7, 9.9], "r²SCAN+rVV10": [8.3, 8.8, 9.2], "optB88-vdW": [9.2, 9.6, 9.8], "RPBE": [7.8, 8.5, 8.9], "range": [1.5, 1.2, 1.0], "range_without_RPBE": [1.0, 0.9, 0.7]}}}, "in_rev-vdW-DF2": {"apart": {"Si2H6*": "Si to 2 Ni (×2); H to 1 Ni (×4)", "Cl*": "Cl to 2 Ni", "HCl*": "Cl to 1 Ni", "SiH3SiH2*": "Si to 3 Ni and 1 Si; H to 1 Ni (×2); Si to 2 Ni"}, "along_the_path": {"before": {"eV_against_the_top_on_the_structures_mesh": -1.15, "parting_Si5–H7_Å": 1.76, "forming_H7–Cl9_Å": 4.22, "bonded": "Si to 2 Ni (×2); H to 1 Ni (×4); Cl to 2 Ni"}, "top": {"eV_against_the_top_on_the_structures_mesh": 0.0, "parting_Si5–H7_Å": 2.48, "forming_H7–Cl9_Å": 1.52, "bonded": "Si to 2 Ni; H to 1 Ni (×3); Si to 2 Ni and 1 Si; Cl to 1 Ni"}, "after": {"eV_against_the_top_on_the_structures_mesh": -0.06, "parting_Si5–H7_Å": 2.89, "forming_H7–Cl9_Å": 1.32, "bonded": "Si to 2 Ni; H to 1 Ni (×3); Si to 2 Ni and 1 Si; Cl to 1 Ni"}}, "at_the_top": {"bonds_to_the_slab_Å": {"Si1–Ni(s)": [2.28, 2.35], "H3–Ni(s)": [1.56], "H4–Ni(s)": [1.56], "Si5–Ni(s)": [2.31, 2.32], "Si5–Si(s)": [2.87], "H8–Ni(s)": [1.61], "Cl9–Ni(s)": [2.38]}, "own_bonds_Å": {"Si1–H2": 1.5, "Si1–H3": 1.75, "Si1–H4": 1.77, "Si1–Si5": 2.37, "Si5–H6": 1.5, "Si5–H8": 1.68, "H7–Cl9": 1.52}, "bader_charge_e": -0.07, "bader_charges_e": {"Si1": 1.39, "H2": -0.63, "H3": -0.41, "H4": -0.38, "Si5": 1.25, "H6": -0.62, "H7": 0.21, "H8": -0.5, "Cl9": -0.39}, "work_function_eV": {"clean": 4.95, "with_it": 4.94}, "d_band_centre_of_the_bonded_atoms_when_clean_eV": -1.52, "largest_move_of_a_slab_atom_Å": 0.38, "wavenumbers_cm-1": "539i 76 137 158 171 199 266 273 294 388 398 407 427 546 582 608 641 664 750 874 970 1184 1510 1628 1652 2098 2115", "structure_Å": "Si1 0.00 0.00 1.67; H2 0.65 -0.30 2.99; H3 -0.84 -1.53 1.59; H4 1.44 0.86 1.11; Si5 -1.67 1.68 1.60; H6 -1.88 2.44 2.88; H7 -2.19 4.03 0.98; H8 -3.09 0.79 1.63; Cl9 -3.08 5.00 1.73; Ni(s) 1.20 0.31 -0.33; Ni(s) -0.55 -1.52 0.06; Si(s) -1.02 0.66 -1.01; Ni(s) -1.52 2.86 -0.39; Ni(s) -3.25 1.01 0.04; Ni(s) -4.15 5.40 -0.36"}}, "run_times": ["a search for a fragment's poses with the learned potential PET-MAD (80 atoms): 359 s on 16 vCPUs (AMD EPYC).", "a search for a step's saddles with the learned potential PET-MAD (81 atoms): 1,615 s on 16 vCPUs (AMD EPYC).", "rev-vdW-DF2 search for a saddle and its ends in our DFT code, with the learned potential PET-MAD choosing the steps, 2 runs (81 atoms): 355 to 2,165 s each on 16 vCPUs (AMD EPYC).", "rev-vdW-DF2 relaxation of a slab in our DFT code (72 atoms): 23 s on 16 vCPUs (AMD EPYC).", "rev-vdW-DF2 single point on a slab in our DFT code, with a search for lower electronic states, 3 runs (72 to 81 atoms): 21 to 284 s each on 16 vCPUs (AMD EPYC).", "r²SCAN+rVV10 single point on a slab in our DFT code, with a search for lower electronic states, 2 runs (72 to 81 atoms): 89 to 187 s each on 16 vCPUs (AMD EPYC, Intel Xeon).", "optB88-vdW single point on a slab in our DFT code, with a search for lower electronic states, 2 runs (72 to 81 atoms): 32 to 124 s each on 16 vCPUs (AMD EPYC, Intel Xeon).", "RPBE single point on a slab in our DFT code, with a search for lower electronic states, 2 runs (72 to 81 atoms): 26 to 47 s each on 16 vCPUs (AMD EPYC, Intel Xeon).", "searches for saddles and their ends with a learned potential, and not DFT (81 atoms): 25 s on one shared H100.", "rev-vdW-DF2 force constants of an adsorbate by finite differences in our DFT code, 2 runs (81 atoms): 277 to 281 s each on 16 vCPUs (AMD EPYC)."]}